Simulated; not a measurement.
{"formula": "TlBa2YCu2O7", "space_group": "P4/mmm", "property": "dielectric response", "method": {"name": "r²SCAN finite displacements for the vibrations and the Born charges, by forces and Berry phases, and HSE06 perturbation theory for the electronic permittivity, at 0 K, in its magnetic order", "program": "dft", "known_error": "In our tests of this method on magnetic insulators in which HSE06 gave a value, most of them with a U, the electronic permittivity was typically 5% from the measured one (12 crystals, whose mean errors reached 10%), and the static one typically 7% (15, many measured at room temperature, whose mean errors reached 21%)."}, "notes": ["Perturbation theory here doesn't take r²SCAN with spin, so the electronic permittivity is HSE06's, on the same structure.", "The indices and the reflectance, at normal incidence, hold well below the gap and above the vibrations, and the polarisability is by Clausius and Mossotti's relation. A single permittivity is a mean over directions, and the single index and the reflectance follow from the mean electronic permittivity. The principal indices are listed lowest first, and the birefringence is their spread.", "Tensors have x along a and y in the plane of a and b, and a Born tensor is that of the atom at its site's listed position, with a row for each direction of the field. An element's sites are numbered in the structure's order.", "The listed frequencies are harmonic, at Γ and transverse, with each degenerate set given once, and a negative one is imaginary. Stability away from Γ wasn't calculated.", "The values leave out spin–orbit coupling.", "The remaining notes are on the crystal's structure and ground state.", "r²SCAN can choose the wrong magnetic order, or give one to a crystal that really has none."], "caution": "Some of these results are doubtful; see the notes after them.", "values": {"static_permittivity": null, "electronic_permittivity": 4.95, "ionic_permittivity": null, "refractive_index": 2.23, "principal_refractive_indices": [2.16, 2.257, 2.257], "birefringence": 0.098, "reflectance_below_the_gap": 0.144, "electronic_polarisability_Å3_per_formula_unit": 25.2, "static_permittivity_tensor": null, "electronic_permittivity_tensor": [[5.1, 0, 0], [0, 5.1, 0], [0, 0, 4.66]], "born_charges_e": [{"site": "Tl", "mean": 3.17, "tensor": [[3.45, 0, 0], [0, 3.45, 0], [0, 0, 2.61]]}, {"site": "Ba", "mean": 2.72, "tensor": [[2.57, 0, 0], [0, 2.57, 0], [0, 0, 3.03]]}, {"site": "Y", "mean": 4.0, "tensor": [[3.85, 0, 0], [0, 3.85, 0], [0, 0, 4.32]]}, {"site": "Cu", "mean": 1.93, "tensor": [[2.47, 0, 0], [0, 2.47, 0], [0, 0, 0.85]]}, {"site": "O1", "mean": -2.69, "tensor": [[-2.94, 0, 0], [0, -2.94, 0], [0, 0, -2.21]]}, {"site": "O2", "mean": -2.25, "tensor": [[-2.2, 0, 0], [0, -2.2, 0], [0, 0, -2.35]]}, {"site": "O3", "mean": -2.32, "tensor": [[-1.98, 0, 0], [0, -3.04, 0], [0, 0, -1.94]]}], "infrared_active_frequencies_cm-1": [-141, 63, 83, 101, 140, 183, 201, 258, 313, 347, 406, 541, 593], "permittivity_that_each_adds": null, "other_optical_frequencies_cm-1": [67, 128, 135, 140, 192, 240, 336, 374, 433, 468, 585], "highest_polar_longitudinal_frequency_cm-1": 656}, "structure": {"cell": {"a": 3.842, "c": 12.591}, "sites": [["Tl", "1a", 0, 0, 0], ["Ba", "2h", 0.5, 0.5, 0.207], ["Y", "1d", 0.5, 0.5, 0.5], ["Cu", "2g", 0, 0, 0.3737], ["O", "1c", 0.5, 0.5, 0], ["O", "2g", 0, 0, 0.1649], ["O", "4i", 0, 0.5, 0.3865]], "relaxed_in": "r²SCAN", "starting_structure": "a calculated one from the Materials Project"}, "ground_state": {"method": "r²SCAN", "program": "dft", "energy_above_hull_meV_per_atom": 0, "magnetic_order": "antiferromagnetic"}, "notes_on_the_results": {"notes": ["The static permittivity is too unsure to count as a result. A vibration at Γ is imaginary, at 141i cm⁻¹, so in r²SCAN the crystal would distort, unless zero-point motion or heat holds it. The ions' response holds only at a minimum. Moving the atoms along the vibration at 141i cm⁻¹ would lower the space group to Amm2 or Pmm2, or further, depending on how its components are combined. From the electrons and the real vibrations alone, the static permittivity would be 14.4 in the plane of a and b and 13.2 along c, with a mean of 14.0. That leaves out a polar vibration that came out imaginary or at zero, so a real crystal's value may be far higher for a field along that vibration's dipole.", "The lowest optical vibration's kinetic energy is 78% O and 21% Tl, and the highest one's 87% O and 13% Cu.", "By site, the lowest vibration's kinetic energy is 72% O1 and 21% Tl.", "Where the gap without exact exchange is narrow or closed, as it is here, HSE06's electronic permittivity can be far off.", "Whether it has a gap depends on its magnetic state, since it is a metal in at least one other that was tried.", "The structure's symmetry forbids piezoelectricity.", "For comparison, the crystal was relaxed again and calculated wholly in PBEsol, with a U of 7 eV on Cu. Its volume there is 1.6% smaller. Its gap on the k-mesh is then 0.75 eV. That gives a mean electronic permittivity of 7.08 and no firm static one, with the lowest vibration at 141i cm⁻¹. That relaxation, and any run in PBEsol with phonons or Berry phases, count in this record's times, but not in its values.", "The remaining notes are on the crystal's structure and ground state.", "Without a U, the gap in r²SCAN of a compound with moments on an open d shell can be several times too narrow."]}, "run_times": {"this_property": ["r²SCAN finite-difference Γ-point phonons with their ground state (26 atoms, 64 k-points, spin-polarised): 6.2 min on 16 vCPUs (AMD EPYC).", "r²SCAN single point with Berry-phase polarisation, 19 runs (26 atoms, 147 k-points, spin-polarised): 22 to 81 s each on 16 vCPUs, summing to 13 min.", "HSE06 single point (26 atoms, 32 k-points, spin-polarised): 78 s on 16 vCPUs (AMD EPYC).", "HSE06 DFPT permittivity and Born charges with their ground state (26 atoms, 32 k-points, further k-points of its own for the field's response, spin-polarised): 8.9 min on 32 vCPUs (AMD EPYC).", "PBEsol+U single point, 4 runs (26 atoms, spin-polarised): from 19 s (32 k-points) to 70 s (128 k-points) on 4 vCPUs (AMD EPYC), summing to 2.6 min.", "PBEsol+U search for the lowest filling of the orbitals (26 atoms, 8 k-points, spin-polarised, light settings): 86 s on 4 vCPUs (AMD EPYC).", "PBEsol+U relaxation (26 atoms, 64 k-points, spin-polarised, 7 steps): 29 s on 16 vCPUs (AMD EPYC).", "PBEsol+U single point with band energies, 3 runs (26 atoms, 100 k-points, spin-polarised): from 17 s (bands at 24 k-points) to 28 s (bands at 59 k-points) on 16 vCPUs (AMD EPYC), summing to 62 s.", "PBEsol+U DFPT Γ-point phonons, permittivity and Born charges with their ground state (26 atoms, 100 k-points, further k-points of its own for the field's response, spin-polarised): 7.1 min on 16 vCPUs (AMD EPYC).", "Together these used 13 vCPU-hours."]}}